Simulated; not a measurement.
{"formula": "Y4Al2O9", "space_group": "P2_1/c", "property": "point defect", "of": {"defect": "Mg on Al's site", "site": ["Al", "4e", 0.0883, 0.6801, 0.3842]}, "method": {"name": "DD-RSH-CAM supercell at one k-point, with the atoms held where r²SCAN left them after a search in PBEsol, and corrected for its size", "program": "VASP 6.6.1, with our DFT code for the band gap and the permittivities, and pydefect 0.10.1 for the correction", "known_error": "Four deep acceptors' levels were 0.4 to 1.2 eV deeper than measured."}, "notes": ["VASP then ran DD-RSH-CAM on four of the defect's structures and on the perfect cell, with the atoms held. Those are the states that were stable in r²SCAN or might become so, and the hybrid hasn't tested any other charge. The valence-band top is the perfect cell's highest level, moved by r²SCAN's step from its k-point to the true top, and the gap of 7.8 eV is DD-RSH-CAM's by our DFT code. DD-RSH-CAM's share of exact exchange falls from 100% at short range to 29% at long range, which is the inverse of the crystal's electronic permittivity, and is half way between at 0.3 Å.", "This Mg has no valence electron left to give once the defect's charge is −1, so at +1 the further holes are on the host's atoms, some of which may have formed a new bond. Only the nearest neighbours are listed, so longer bonds may be left out.", "In our tests on nine oxides of Zn, Cd or main-group metals, DD-RSH-CAM's gap was always wider than the measured one, by 0.7 eV on average. So this gap may be too wide, and levels may lie nearer one edge or both than is given.", "The remaining notes are on the crystal's structure and ground state.", "The gap in r²SCAN is typically 20 to 30% too narrow, by our tests."], "caution": "Some of these results are doubtful; see the notes after them.", "structure": {"cell": {"a": 7.347, "b": 10.415, "c": 11.135, "beta": 108.35}, "sites": [["Y", "4e", 0.0852, 0.117, 0.4117], ["Y", "4e", 0.2321, 0.6118, 0.7131], ["Y", "4e", 0.2764, 0.0941, 0.8051], ["Y", "4e", 0.4092, 0.6326, 0.0587], ["Al", "4e", 0.0883, 0.6801, 0.3842], ["Al", "4e", 0.4551, 0.1748, 0.1243], ["O", "4e", 0.0258, 0.5244, 0.3293], ["O", "4e", 0.0332, 0.2286, 0.7477], ["O", "4e", 0.1134, 0.7366, 0.5366], ["O", "4e", 0.1891, 0.0033, 0.6064], ["O", "4e", 0.3185, 0.7228, 0.3824], ["O", "4e", 0.3218, 0.2366, 0.9779], ["O", "4e", 0.3334, 0.0002, 0.3911], ["O", "4e", 0.4329, 0.0104, 0.1414], ["O", "4e", 0.4759, 0.2418, 0.7659]], "relaxed_in": "r²SCAN", "starting_structure": "a calculated one from the Materials Project"}, "values": {"host_band_gap_eV": 7.75, "stable_charges": [1, -1], "further_charges_may_be_stable": true, "transition_levels": [{"charges": "+1/-1", "above_valence_band_eV": 2.28, "below_conduction_band_eV": 5.47}]}, "ground_state": {"method": "r²SCAN", "program": "our DFT code", "energy_above_hull_meV_per_atom": 22, "magnetic_order": "none"}, "notes_on_the_results": {"notes": ["Charges from +3 to −1 were calculated, in a supercell of 120 atoms whose images lie 11.2 Å apart. There, at one mean-value k-point, away from Γ, VASP relaxed 14 defect structures with PBEsol, and then, with r²SCAN, the best at each charge that the defect held. A relaxation stops, often at its first step in the second functional, once it is predicted to gain under 4 meV more in the first or 8 meV in the second, and that gain is counted. One that runs out of steps may have up to 50 meV left. The size correction (after Kumagai and Oba) uses a static permittivity of 12.4 to 14.3 by axis. Of two sites it is on the one that is lowest at a charge of −1, by 0.19 eV in PBEsol. Its other charges were started only there, and on another site its levels may differ.", "As the Fermi level rises through the gap, the defect's charge goes from +1 to −1. (+1/−1) lies 2.28 eV above the valence-band top and 5.47 eV below the conduction-band bottom. It takes more than one electron at once, but there the charge 0 lies 0.04 eV higher, so near that a negative U isn't shown.", "Counting from the valence-band top, the study from r²SCAN's energies, in HSE06's gap of 6.1 eV, has (+1/0) unsettled at 0.57 eV; (0/−1) at 1.55 eV. That puts (0/−1) 4.58 eV below HSE06's conduction-band bottom. That study's energy at a charge of 0 isn't plain r²SCAN's, whose self-interaction tends to spread a carrier. The trapped hole's energy is taken from its orbital, as calculated in the same structure without that carrier.", "At a charge of −1, it has 4 O at 1.90 Å, where Al had 4 O at 1.75 Å. At a charge of +1, it has 4 O at 1.84 to 1.93 Å, where Al had 4 O at 1.75 Å, and lies 0.5 Å off the site, and one O atom has moved 1.2 Å off its site.", "At a charge of +1, DD-RSH-CAM leaves a force of 1.3 eV/Å, net of any in the perfect cell, on an atom, so that state might gain up to some tenths of an eV by relaxing. With self-interaction taken out, the study in r²SCAN traps a hole 1.55 eV from the valence-band top, at a charge of 0. Methods can differ by half an eV or more on such a carrier, even on one structure.", "Another form of this crystal is 2 meV per atom lower, so this one may be unstable to a distortion that this supercell can't hold."]}, "run_times": {"this_property": ["Our DFT code, r²SCAN DFPT permittivity and Born charges with their ground state (60 atoms, 12 k-points, further k-points of its own for the field's response): 59 s on 16 vCPUs (AMD EPYC).", "Our DFT code, RPA@r²SCAN dielectric matrix at one q-point with its ground state (60 atoms, 2 k-points, 3,374 empty bands, 100 eV screening cutoff): 6.9 min on 16 vCPUs (AMD EPYC).", "Our DFT code, DD-RSH-CAM single point (60 atoms, 6 k-points): 2.8 min on 32 vCPUs (AMD EPYC).", "Our DFT code, DD-RSH-CAM's screened stand-in single point with band energies (60 atoms, 6 k-points, bands at 1 k-point): 3.4 min on 32 vCPUs (AMD EPYC).", "Our DFT code, r²SCAN single point (60 atoms, 12 k-points): 17 s on 16 vCPUs (AMD EPYC).", "Our DFT code, HSE06 single point with band energies (60 atoms, 6 k-points, bands at 1 k-point): 2.3 min on 32 vCPUs (AMD EPYC).", "Our DFT code, r²SCAN single point with band energies (60 atoms, 36 k-points, bands at 4 k-points): 21 s on 16 vCPUs (AMD EPYC).", "Our DFT code, r²SCAN DFPT Γ-point phonons, permittivity and Born charges with their ground state (60 atoms, 12 k-points, further k-points of its own for the field's response): 6.9 min on 16 vCPUs (AMD EPYC).", "pydefect, finite-size charge corrections, 25 runs: 2 to 5 s each on 4 vCPUs, summing to 69 s.", "Its runs, timed or not, include those on the perfect crystal, and the semilocal search for the defect's structures."]}}